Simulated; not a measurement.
{"formula": "La5RhZn4", "space_group": "P4/mmm", "property": "orbital make-up of the electronic states", "method": {"name": "r²SCAN, with Löwdin's projections of the states", "program": "our DFT code", "known_error": "In our tests on 61 crystals, our DFT code and VASP agreed within 0.05 eV on a centre and 1 point on a share nine times in ten, but another choice of orbitals often changes a share by 10 to 60% of itself, and typically moves a centre by 0.1 eV, or by 0.3 for an early metal's d and 0.7 for a metal's p."}, "notes": ["Our DFT code projects the states on free atoms' orbitals, made orthogonal by Löwdin's method, and our own script averages over energy, so counts and shares are approximate.", "A shell's centre is the mean energy of the middle 80% of its filled states, over all its element's atoms, and its marks are the means around their 10% and 90% points. Its count includes its share of the bonds, so a formally empty shell has one too.", "In our tests against measurement (in arXiv:1505.05245 and arXiv:2007.11150), r²SCAN put the d states of Zn and Cd 1.6 to 3.2 eV too high.", "Energies are from the Fermi level, and states are counted down to −12 eV, or −17 for La 5d and Zn 3d. A shell may have gaps between its marks, so its centre is a mean and needn't be a level. Weight in a distant band can pull a mark far out, and the centre too.", "Densities of states are of both spins, and are converged to about 5%, except beside narrow peaks and in dips. Those at the Fermi level are averaged over about 0.1 eV, so beside a steep edge they take in its tail.", "The rest of the states lies in shells that aren't named, such as most elements' outer s, or in no orbital, as between the atoms. Most metals' empty p shells aren't projected on, so their neighbours' counts and shares take in part of that weight.", "The d shell of La is wide enough to take in part of the neighbours' states, so its weight in the filled states and at the Fermi level can be too high.", "The f shell of La is empty in the free atom, so its count is mixed in from other states, and its weight in the filled states and at the Fermi level depends much on the projection."], "structure": {"cell": {"a": 3.723, "c": 18.538}, "sites": [["La", "1a", 0, 0, 0], ["La", "2g", 0, 0, 0.2034], ["La", "2g", 0, 0, 0.4106], ["Rh", "1d", 0.5, 0.5, 0.5], ["Zn", "2h", 0.5, 0.5, 0.1019], ["Zn", "2h", 0.5, 0.5, 0.3035]], "relaxed_in": "r²SCAN", "starting_structure": "a calculated one from the Alexandria database"}, "values": {"filled_shells": {"La 5d": {"electrons_per_atom": 2.5, "centre_eV": -1.72, "lower_mark_eV": -4.3, "upper_mark_eV": -0.2}, "La 4f": {"electrons_per_atom": 0.2, "centre_eV": -1.17, "lower_mark_eV": -3.5, "upper_mark_eV": -0.1}, "Rh 4d": {"electrons_per_atom": 8.4, "centre_eV": -2.21, "lower_mark_eV": -2.9, "upper_mark_eV": -1.2}, "Zn 3d": {"electrons_per_atom": 9.9, "centre_eV": -7.18, "lower_mark_eV": -7.3, "upper_mark_eV": -7.1}}, "states_at_the_fermi_level_per_eV_per_atom": 0.88, "mean_states_per_eV_per_atom_in_ranges_from_the_fermi_level": {"−1.5 to 0 eV": 0.76, "−0.3 to 0 eV": 0.91, "0 to 0.3 eV": 0.95, "0 to 1.5 eV": 0.98}, "shares_at_the_fermi_level_percent": {"La 5d": 69, "La 4f": 7, "Rh 4d": 4, "Zn 3d": 1, "the rest": 19}, "states_at_the_fermi_level_per_eV_per_atom_of_its_element": {"La 5d": 1.22, "La 4f": 0.12, "Rh 4d": 0.33, "Zn 3d": 0.019}}, "ground_state": {"method": "r²SCAN", "program": "our DFT code", "energy_above_hull_meV_per_atom": 40, "magnetic_order": "none"}, "notes_on_the_results": {"notes": ["Within 1.5 eV of the Fermi level the density of states, per eV and atom and averaged over about 0.1 eV, is highest (1.73) at +1.35 eV. Within 1.5 eV of the Fermi level it is lowest (0.43) at the lower end of that range."]}, "run_times": {"this_property": ["Our DFT code, r²SCAN single point with density of states (10 atoms, 300 k-points, 1,296-point k-mesh for the density of states): 25 s on 16 vCPUs (AMD EPYC)."]}}